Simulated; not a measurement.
{"formula": "Ca2Pt4InGe3", "space_group": "P-4m2", "property": "orbital make-up of the electronic states", "method": {"name": "r²SCAN, with Löwdin's projections of the states", "program": "our DFT code", "known_error": "In our tests on 61 crystals, our DFT code and VASP agreed within 0.05 eV on a centre and 1 point on a share nine times in ten, but another choice of orbitals often changes a share by 10 to 60% of itself, and typically moves a centre by 0.1 eV, or by 0.3 for an early metal's d and 0.7 for a metal's p."}, "notes": ["Our DFT code projects the states on free atoms' orbitals, made orthogonal by Löwdin's method, and our own script averages over energy, so counts and shares are approximate.", "A shell's centre is the mean energy of the middle 80% of its filled states, over all its element's atoms, and its marks are the means around their 10% and 90% points. Its count includes its share of the bonds, so a formally empty shell has one too.", "Energies are from the Fermi level, and states are counted down to −12 eV, or −17 for In 5s, In 5p, Ge 4s and Ge 4p. A shell may have gaps between its marks, so its centre is a mean and needn't be a level. Weight in a distant band can pull a mark far out, and the centre too.", "Densities of states are of both spins, and are converged to about 5%, except beside narrow peaks and in dips. Those at the Fermi level are averaged over about 0.1 eV, so beside a steep edge they take in its tail.", "The rest of the states lies in shells that aren't named, such as most elements' outer s, or in no orbital, as between the atoms. Most metals' empty p shells aren't projected on, so their neighbours' counts and shares take in part of that weight.", "The empty d shell of Ca is projected on for the shares, and not for the counts.", "The d shell of Ca is wide enough to take in part of the neighbours' states, so its weight at the Fermi level can be too high.", "These states are calculated without spin–orbit coupling, which would split In 5p and Pt 5d."], "values": {"filled_shells": {"Pt 5d": {"electrons_per_atom": 9.1, "centre_eV": -3.74, "lower_mark_eV": -5.6, "upper_mark_eV": -2.0}, "In 5s": {"electrons_per_atom": 1.2, "centre_eV": -6.16, "lower_mark_eV": -9.6, "upper_mark_eV": -1.4}, "In 5p": {"electrons_per_atom": 2.2, "centre_eV": -3.83, "lower_mark_eV": -9.3, "upper_mark_eV": -0.4}, "Ge 4s": {"electrons_per_atom": 1.5, "centre_eV": -9.22, "lower_mark_eV": -10.9, "upper_mark_eV": -2.6}, "Ge 4p": {"electrons_per_atom": 3.0, "centre_eV": -3.9, "lower_mark_eV": -6.5, "upper_mark_eV": -0.6}}, "states_at_the_fermi_level_per_eV_per_atom": 0.44, "mean_states_per_eV_per_atom_in_ranges_from_the_fermi_level": {"−1.5 to 0 eV": 0.42, "−0.3 to 0 eV": 0.51, "0 to 0.3 eV": 0.44, "0 to 1.5 eV": 0.39}, "shares_at_the_fermi_level_percent": {"Pt 5d": 32, "Ge 4p": 30, "Ca 3d": 16, "In 5p": 9, "Ge 4s": 3, "In 5s": 1, "the rest": 10}, "states_at_the_fermi_level_per_eV_per_atom_of_its_element": {"Ca 3d": 0.34, "Pt 5d": 0.35, "In 5s": 0.049, "In 5p": 0.38, "Ge 4s": 0.038, "Ge 4p": 0.44}}, "structure": {"cell": {"a": 4.275, "c": 10.655}, "sites": [["Ca", "2g", 0, 0.5, 0.2421], ["Pt", "1a", 0, 0, 0], ["Pt", "1b", 0.5, 0.5, 0], ["Pt", "2g", 0, 0.5, 0.6472], ["In", "1c", 0.5, 0.5, 0.5], ["Ge", "1d", 0, 0, 0.5], ["Ge", "2g", 0, 0.5, 0.874]], "relaxed_in": "r²SCAN", "starting_structure": "a calculated one from the Alexandria database"}, "ground_state": {"method": "r²SCAN", "program": "our DFT code", "energy_above_hull_meV_per_atom": 29, "magnetic_order": "none"}, "notes_on_the_results": {"notes": ["Within 1.5 eV of the Fermi level the density of states, per eV and atom and averaged over about 0.1 eV, is highest (0.63) at −0.40 eV. It stays above half of that from −1.58 to +1.28 eV, which reaches beyond those 1.5 eV. Within 1.5 eV of the Fermi level it is lowest (0.28) at +1.45 eV."]}, "run_times": {"this_property": ["Our DFT code, r²SCAN single point with density of states, 2 runs (10 atoms, 256 k-points, 1,575-point k-mesh for the density of states): 26 to 33 s each on 16 vCPUs (AMD EPYC).", "Of these, the runs added for the analysis of the shells (methods run: r²SCAN) used 8.8 vCPU-minutes.", "Of these, the runs added for the analysis of the Fermi level (methods run: r²SCAN) used 6.9 vCPU-minutes.", "A calculation may also rest on runs that weren't added for it."]}}